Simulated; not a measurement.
{"formula": "ZrOsP", "space_group": "P-62m", "property": "electric field gradients and quadrupole couplings", "method": {"name": "r²SCAN", "program": "dft", "known_error": "These runs use's own PAW data, which differ from the ground state's."}, "notes": ["The gradients are for atoms at rest. Vzz is the tensor's principal value of largest size. A coupling is the size of eQVzz/h, for the isotope's tabulated quadrupole moment Q (Stone, IAEA, INDC(NDS)-0833, 2021). A site's number counts its element's sites in the structure's order.", "Spin–orbit coupling is left out, which can move the gradients at and beside Os. In our tests it moved some heavy elements' by next to nothing, and Bi's in Bi₂Se₃ by over half.", "We haven't compared a gradient at Os with measurement, so the known error doesn't cover it.", "The remaining notes are on the crystal's structure and ground state.", "A real form can lie above another if it is made at high pressure or temperature. DFT can also misrank two forms, as r²SCAN puts rutile above anatase, and hcp Co above bcc."], "caution": "Some of these results are doubtful; see the notes after them.", "structure": {"cell": {"a": 6.423, "c": 3.864}, "sites": [["Zr", "3f", 0.4168, 0, 0], ["Os", "3g", 0.7535, 0, 0.5], ["P", "1a", 0, 0, 0], ["P", "2d", "1/3", "2/3", 0.5]], "relaxed_in": "r²SCAN", "starting_structure": "a calculated one from the Materials Project"}, "values": {"sites": {"Zr": {"Vzz_1e21_V_per_m2": -5.14, "asymmetry": 0.71, "isotope": "91Zr", "quadrupole_coupling_size_MHz": 21.9, "highest_NQR_line_MHz": 6.07}, "Os": {"Vzz_1e21_V_per_m2": -1.12, "asymmetry": 0.29, "Vzz_axis": "at right angles to c", "isotope": "189Os", "quadrupole_coupling_size_MHz": 23.2, "highest_NQR_line_MHz": 11.8}, "P1": {"Vzz_1e21_V_per_m2": 0.37, "asymmetry": 0.0}, "P2": {"Vzz_1e21_V_per_m2": -1.8, "asymmetry": 0.0}}}, "ground_state": {"method": "r²SCAN", "program": "dft", "energy_above_hull_meV_per_atom": 26, "magnetic_order": "none"}, "notes_on_the_results": {"notes": ["At Os, a coarser mesh of k-points changes the gradient by 9%.", "By Löwdin's projections in the DFT code, Os's d orbitals hold 7.19 electrons, and dxy + dx²−y² − (dxz + dyz)/2 − dz² is +0.03, with z along the axis of Vzz. These counts move charge from anions to cations, so they compare only between sites with like neighbours, and to about 0.03 electron. A positive imbalance makes Vzz more positive, but uneven p orbitals, which aren't counted, often outweigh it.", "At Zr, P1 and P2, a coarser mesh of k-points may change the gradient by up to a quarter, or by 0.04 × 10²¹ V/m² where it is small.", "The remaining notes are on the crystal's structure and ground state.", "Another structure of this formula, one from the Materials Project in space group Pnma, lies 15 meV per atom below the crystal."]}, "run_times": {"this_property": ["r²SCAN single point with electric field gradients (9 atoms, 3,549 k-points): 87 s on 4 vCPUs (Intel Xeon).", "r²SCAN single point with electric field gradients on a coarser k-mesh as a check (9 atoms, 1,700 k-points): 22 s on 4 vCPUs (Intel Xeon).", "r²SCAN single point (9 atoms, 832 k-points): 32 s on 4 vCPUs (AMD EPYC).", "Together these used 9.4 vCPU-minutes."]}}